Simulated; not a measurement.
{"formula": "Sr2Pd6ZnB", "space_group": "R-3m", "property": "electric field gradients and quadrupole couplings", "method": {"name": "r²SCAN", "program": "our DFT code", "known_error": "In our tests on 74 crystals, 83 quadrupole couplings of various elements lay typically 10% from the measured ones, and within 25% four times in five, though small ones can be far off."}, "notes": ["The gradients are for atoms at rest. Vzz is the tensor's principal value of largest size. A coupling is the size of eQVzz/h, for the isotope's tabulated quadrupole moment Q (Stone, IAEA, INDC(NDS)-0833, 2021).", "The gradient at Pd is what is left of large parts that cancel. In our repeats of gradients over 0.3 × 10²¹ V/m² that passed our other checks, our DFT code's and VASP's sizes differed by over a quarter at 3 of 36 sites of Pd and 12 of 55 of Pt."], "caution": "Some of these results are doubtful; see the notes after them.", "values": {"sites": {"Sr": {"Vzz_1e21_V_per_m2": 1.09, "asymmetry": 0.0, "isotope": "87Sr", "quadrupole_coupling_size_MHz": 8.07, "highest_NQR_line_MHz": 1.35}, "Pd": {"Vzz_1e21_V_per_m2": -7.69, "asymmetry": 0.25, "isotope": "105Pd", "quadrupole_coupling_size_MHz": 123, "highest_NQR_line_MHz": 36.4}, "Zn": {"Vzz_1e21_V_per_m2": -8.1, "asymmetry": 0.0, "isotope": "67Zn", "quadrupole_coupling_size_MHz": 23.9, "highest_NQR_line_MHz": 7.17}, "B": {"Vzz_1e21_V_per_m2": -0.27, "asymmetry": 0.0, "Vzz_axis": "along c", "isotope": "11B", "quadrupole_coupling_size_MHz": 0.262, "highest_NQR_line_MHz": 0.131}}}, "structure": {"cell": {"a": 5.835, "c": 18.835}, "sites": [["Sr", "6c", 0, 0, 0.2789], ["Pd", "18h", 0.1593, 0.8407, 0.1068], ["Zn", "3a", 0, 0, 0], ["B", "3b", 0, 0, 0.5]], "relaxed_in": "r²SCAN", "starting_structure": "a calculated one from the Alexandria database"}, "ground_state": {"method": "r²SCAN", "program": "our DFT code", "energy_above_hull_meV_per_atom": 33, "magnetic_order": "none"}, "notes_on_the_results": {"notes": ["By Löwdin's projections, B's p orbital along the axis of Vzz holds 0.88 electrons, and the two across it 0.79 each on average. These counts move charge from anions to cations, so they compare only between sites with like neighbours, and to about 0.03 electron. In our tests an imbalance of under 0.2 electron followed the gradient poorly.", "At Sr, Pd and Zn, a coarser mesh of k-points may change the gradient by up to a quarter, or by 0.04 × 10²¹ V/m² where it is small."]}, "run_times": {"this_property": ["Our DFT code, r²SCAN single point with electric field gradients, 2 runs (10 atoms): 12 s (11×11×11 k-mesh) and 18 s (2,646 k-points) on 16 vCPUs (AMD EPYC).", "Our DFT code, r²SCAN single point (10 atoms, 675 k-points): 33 s on 4 vCPUs (AMD EPYC).", "Together these used 10 vCPU-minutes."]}}